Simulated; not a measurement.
{"material": "amorphous Hf₀.₅Sc₀.₅O₁.₅N₀.₁₇ on GaN", "family": "amorphous insulators on GaN and silicon carbide", "design": {"channel": "GaN", "host": "Sc", "guest": "Hf", "share": 0.5, "nitrogen": 0.1}, "what": "one periodic stack of amorphous Hf₀.₅Sc₀.₅O₁.₅N₀.₁₇ and GaN(0001), with two interfaces", "formula": "Ga120Hf20Sc20H18N128O67", "method": "Quenched from the melt with the learned potential PET-MAD, and partly relaxed in r²SCAN with the channel's inner planes held. The barriers use this stack's line-up, HSE06 edges for the channel, and dielectric-dependent PBE0 edges for the vibrating glass. The channel is two mirrored halves, whose backs are capped with hydrogen and face each other across a gap.", "check_against_measurements": {"summary": "Barriers for holes were compared with 18 photoemission values from three groups, mostly of simple oxides on GaN. A change of insulator within one group's values was 0.63 eV off, against 1.03 eV for predicting no change, but among the metal oxides alone it was hardly better than predicting no change. Barriers for electrons failed the same check (1.6 eV off, no better than no change), and oxynitrides, the interface's own dipole and the other properties are unchecked.", "properties": {"barrier for holes": {"bar": "missed, with an error in a change of 0.63 eV, where 0.5 was allowed and predicting no change gives 1.03", "least_change_taken_as_resolved": "0.65 eV"}}, "failed": {"barrier for electrons": "an error in a change of 1.63 eV, against a bar of 0.50 and 1.60 for predicting no change"}}, "known_limit": "Against 12 measured cases on GaN and SiC, ten of this method's conduction edges were within about 0.8 eV, as often high as low. MgO's was about 3 eV too low, and that of an oxide of Al and Ti 1.5 eV too high. So a change in the barrier for electrons between insulators was no better than predicting none.", "caveats": ["By our own rule, a cell is partly crystallised if its cations' strongest Bragg peak is over half a perfect crystal's. Glassy ones have 0.15 to 0.4 of it, and some lie between.", "The hybrid's gaps of these glasses can miss those of real films by about 2 eV either way. Silica's is 9.9 eV against a measured 8.9 (Afanas'ev and Stesmans, 2000), and MgO's barriers on GaN are 2.3 eV for holes and 0.1 for electrons, against a measured 1.2 and 2.8 (Supardan and colleagues, 2019)."], "against_photoemission": "This very pair wasn't compared. In the check's HfO₂ on GaN, the barrier for holes is 0.31 eV above the median of 2 series of measurements (whose values span 1.3 eV). Nitrogen moves the valence edge, and this design may miss by another amount.", "quench_ps": 13.8, "partly_crystallised": false, "strongest_bragg_peak_of_the_cations": 0.319, "barriers_ev": {"electrons": 1.168, "holes": 0.734}, "r2scan_gap_at_one_k_point_ev": 2.056, "largest_force_left_ev_angstrom": 0.082, "structure_from_learned_potential": {"lattice_angstrom": [[9.567, 5.524, 0.0], [-9.567, 5.524, 0.0], [0.0, 0.0, 44.512]], "sites_fractional": [["Ga", 0.0028, 0.5063, 0.6313], ["Ga", 0.1699, 0.8357, 0.6282], ["Ga", 0.0036, 0.0054, 0.6292], ["Ga", 0.1729, 0.34, 0.6309], ["Ga", 0.3362, 0.6687, 0.6318], ["Ga", 0.3379, 0.1703, 0.6307], ["Ga", 0.5023, 0.5035, 0.6309], ["Ga", 0.6691, 0.8366, 0.6306], ["Ga", 0.504, 0.004, 0.6285], ["Ga", 0.6704, 0.3392, 0.6324], ["Ga", 0.8354, 0.669, 0.631], ["Ga", 0.8377, 0.1721, 0.6292], ["N", 0.1684, 0.6674, 0.6157], ["N", 0.3366, 0.0033, 0.6152], ["N", 0.1698, 0.1715, 0.6157], ["N", 0.3376, 0.504, 0.6155], ["N", 0.5039, 0.8365, 0.6159], ["N", 0.5056, 0.3383, 0.6167], ["N", 0.6706, 0.6705, 0.6164], ["N", 0.8357, 0.0042, 0.6159], ["N", 0.6708, 0.173, 0.6164], ["N", 0.8355, 0.5035, 0.6167], ["N", 0.0007, 0.8358, 0.6162], ["N", 0.0037, 0.3393, 0.6164], ["Ga", 0.167, 0.6659, 0.5721], ["Ga", 0.3338, 0.0008, 0.5716], ["Ga", 0.1674, 0.1677, 0.5721], ["Ga", 0.3339, 0.5005, 0.5722], ["Ga", 0.5002, 0.833, 0.5721], ["Ga", 0.5011, 0.3343, 0.5726], ["Ga", 0.667, 0.6669, 0.5723], ["Ga", 0.8333, 0.0003, 0.5719], ["Ga", 0.6674, 0.1681, 0.5721], ["Ga", 0.8335, 0.5002, 0.5725], ["Ga", 0.9996, 0.8333, 0.5719], ["Ga", 0.0011, 0.3346, 0.5723], ["N", 0.0, 0.5, 0.5576], ["N", 0.1667, 0.8333, 0.5576], ["N", 0.0, 0.0, 0.5576], ["N", 0.1667, 0.3333, 0.5576], ["N", 0.3333, 0.6667, 0.5576], ["N", 0.3333, 0.1667, 0.5576], ["N", 0.5, 0.5, 0.5576], ["N", 0.6667, 0.8333, 0.5576], ["N", 0.5, 0.0, 0.5576], ["N", 0.6667, 0.3333, 0.5576], ["N", 0.8333, 0.6667, 0.5576], ["N", 0.8333, 0.1667, 0.5576], ["Ga", 0.0, 0.5, 0.5136], ["Ga", 0.1667, 0.8333, 0.5136], ["Ga", 0.0, 0.0, 0.5136], ["Ga", 0.1667, 0.3333, 0.5136], ["Ga", 0.3333, 0.6667, 0.5136], ["Ga", 0.3333, 0.1667, 0.5136], ["Ga", 0.5, 0.5, 0.5136], ["Ga", 0.6667, 0.8333, 0.5136], ["Ga", 0.5, 0.0, 0.5136], ["Ga", 0.6667, 0.3333, 0.5136], ["Ga", 0.8333, 0.6667, 0.5136], ["Ga", 0.8333, 0.1667, 0.5136], ["N", 0.1667, 0.6667, 0.4993], ["N", 0.3333, 1.0, 0.4993], ["N", 0.1667, 0.1667, 0.4993], ["N", 0.3333, 0.5, 0.4993], ["N", 0.5, 0.8333, 0.4993], ["N", 0.5, 0.3333, 0.4993], ["N", 0.6667, 0.6667, 0.4993], ["N", 0.8333, 1.0, 0.4993], ["N", 0.6667, 0.1667, 0.4993], ["N", 0.8333, 0.5, 0.4993], ["N", 0.0, 0.8333, 0.4993], ["N", 1.0, 0.3333, 0.4993], ["Ga", 0.1667, 0.6667, 0.4553], ["Ga", 0.3333, 1.0, 0.4553], ["Ga", 0.1667, 0.1667, 0.4553], ["Ga", 0.3333, 0.5, 0.4553], ["Ga", 0.5, 0.8333, 0.4553], ["Ga", 0.5, 0.3333, 0.4553], ["Ga", 0.6667, 0.6667, 0.4553], ["Ga", 0.8333, 1.0, 0.4553], ["Ga", 0.6667, 0.1667, 0.4553], ["Ga", 0.8333, 0.5, 0.4553], ["Ga", 0.0, 0.8333, 0.4553], ["Ga", 1.0, 0.3333, 0.4553], ["N", 0.0, 0.5, 0.4409], ["N", 0.1667, 0.8333, 0.4409], ["N", 0.0, 0.0, 0.4409], ["N", 0.1667, 0.3333, 0.4409], ["N", 0.3333, 0.6667, 0.4409], ["N", 0.3333, 0.1667, 0.4409], ["N", 0.5, 0.5, 0.4409], ["N", 0.6667, 0.8333, 0.4409], ["N", 0.5, 0.0, 0.4409], ["N", 0.6667, 0.3333, 0.4409], ["N", 0.8333, 0.6667, 0.4409], ["N", 0.8333, 0.1667, 0.4409], ["Ga", 0.0, 0.5, 0.3969], ["Ga", 0.1667, 0.8333, 0.3969], ["Ga", 0.0, 0.0, 0.3969], ["Ga", 0.1667, 0.3333, 0.3969], ["Ga", 0.3333, 0.6667, 0.3969], ["Ga", 0.3333, 0.1667, 0.3969], ["Ga", 0.5, 0.5, 0.3969], ["Ga", 0.6667, 0.8333, 0.3969], ["Ga", 0.5, 0.0, 0.3969], ["Ga", 0.6667, 0.3333, 0.3969], ["Ga", 0.8333, 0.6667, 0.3969], ["Ga", 0.8333, 0.1667, 0.3969], ["N", 0.1667, 0.6667, 0.3826], ["N", 0.3333, 1.0, 0.3826], ["N", 0.1667, 0.1667, 0.3826], ["N", 0.3333, 0.5, 0.3826], ["N", 0.5, 0.8333, 0.3826], ["N", 0.5, 0.3333, 0.3826], ["N", 0.6667, 0.6667, 0.3826], ["N", 0.8333, 1.0, 0.3826], ["N", 0.6667, 0.1667, 0.3826], ["N", 0.8333, 0.5, 0.3826], ["N", 0.0, 0.8333, 0.3826], ["N", 1.0, 0.3333, 0.3826], ["H", 0.3333, 1.0, 0.3597], ["H", 0.1667, 0.1667, 0.3597], ["H", 0.3333, 0.5, 0.3597], ["H", 0.5, 0.8333, 0.3597], ["H", 0.6667, 0.6667, 0.3597], ["H", 0.6667, 0.1667, 0.3597], ["H", 0.8333, 0.5, 0.3597], ["H", 0.0, 0.8333, 0.3597], ["H", 1.0, 0.3333, 0.3597], ["Ga", 0.0044, 0.4984, 0.0008], ["Ga", 0.17, 0.8315, 0.9995], ["Ga", 0.0002, 0.9941, 0.999], ["Ga", 0.1672, 0.33, 0.9998], ["Ga", 0.3319, 0.6582, 0.9995], ["Ga", 0.3337, 0.162, 0.9995], ["Ga", 0.5029, 0.4947, 0.9978], ["Ga", 0.6685, 0.8277, 0.0014], ["Ga", 0.5007, 0.9962, 0.0015], ["Ga", 0.6687, 0.3335, 0.0021], ["Ga", 0.8352, 0.6632, 0.9998], ["Ga", 0.8361, 0.1632, 0.0013], ["N", 0.1697, 0.6657, 0.015], ["N", 0.3351, 0.9981, 0.0146], ["N", 0.1651, 0.1615, 0.0135], ["N", 0.3361, 0.4929, 0.0141], ["N", 0.5008, 0.8282, 0.0144], ["N", 0.4988, 0.3282, 0.0145], ["N", 0.6672, 0.66, 0.014], ["N", 0.8351, 0.9956, 0.0144], ["N", 0.6689, 0.1647, 0.0148], ["N", 0.8375, 0.4994, 0.0147], ["N", 0.0001, 0.8303, 0.0142], ["N", 0.0023, 0.3311, 0.0146], ["Ga", 0.1675, 0.6671, 0.0583], ["Ga", 0.3333, 0.9999, 0.0583], ["Ga", 0.1664, 0.166, 0.0579], ["Ga", 0.3341, 0.499, 0.0579], ["Ga", 0.4997, 0.8322, 0.0583], ["Ga", 0.4992, 0.3329, 0.0582], ["Ga", 0.6664, 0.6649, 0.0581], ["Ga", 0.834, 0.9993, 0.0584], ["Ga", 0.6669, 0.1663, 0.0586], ["Ga", 0.8344, 0.5005, 0.0586], ["Ga", 0.0001, 0.8331, 0.058], ["Ga", 0.0009, 0.3336, 0.0585], ["N", 0.0, 0.5, 0.0727], ["N", 0.1667, 0.8333, 0.0727], ["N", 0.0, 0.0, 0.0727], ["N", 0.1667, 0.3333, 0.0727], ["N", 0.3333, 0.6667, 0.0727], ["N", 0.3333, 0.1667, 0.0727], ["N", 0.5, 0.5, 0.0727], ["N", 0.6667, 0.8333, 0.0727], ["N", 0.5, 0.0, 0.0727], ["N", 0.6667, 0.3333, 0.0727], ["N", 0.8333, 0.6667, 0.0727], ["N", 0.8333, 0.1667, 0.0727], ["Ga", 0.0, 0.5, 0.1167], ["Ga", 0.1667, 0.8333, 0.1167], ["Ga", 0.0, 0.0, 0.1167], ["Ga", 0.1667, 0.3333, 0.1167], ["Ga", 0.3333, 0.6667, 0.1167], ["Ga", 0.3333, 0.1667, 0.1167], ["Ga", 0.5, 0.5, 0.1167], ["Ga", 0.6667, 0.8333, 0.1167], ["Ga", 0.5, 0.0, 0.1167], ["Ga", 0.6667, 0.3333, 0.1167], ["Ga", 0.8333, 0.6667, 0.1167], ["Ga", 0.8333, 0.1667, 0.1167], ["N", 0.1667, 0.6667, 0.1311], ["N", 0.3333, 1.0, 0.1311], ["N", 0.1667, 0.1667, 0.1311], ["N", 0.3333, 0.5, 0.1311], ["N", 0.5, 0.8333, 0.1311], ["N", 0.5, 0.3333, 0.1311], ["N", 0.6667, 0.6667, 0.1311], ["N", 0.8333, 1.0, 0.1311], ["N", 0.6667, 0.1667, 0.1311], ["N", 0.8333, 0.5, 0.1311], ["N", 0.0, 0.8333, 0.1311], ["N", 1.0, 0.3333, 0.1311], ["Ga", 0.1667, 0.6667, 0.175], ["Ga", 0.3333, 1.0, 0.175], ["Ga", 0.1667, 0.1667, 0.175], ["Ga", 0.3333, 0.5, 0.175], ["Ga", 0.5, 0.8333, 0.175], ["Ga", 0.5, 0.3333, 0.175], ["Ga", 0.6667, 0.6667, 0.175], ["Ga", 0.8333, 1.0, 0.175], ["Ga", 0.6667, 0.1667, 0.175], ["Ga", 0.8333, 0.5, 0.175], ["Ga", 0.0, 0.8333, 0.175], ["Ga", 1.0, 0.3333, 0.175], ["N", 0.0, 0.5, 0.1894], ["N", 0.1667, 0.8333, 0.1894], ["N", 0.0, 0.0, 0.1894], ["N", 0.1667, 0.3333, 0.1894], ["N", 0.3333, 0.6667, 0.1894], ["N", 0.3333, 0.1667, 0.1894], ["N", 0.5, 0.5, 0.1894], ["N", 0.6667, 0.8333, 0.1894], ["N", 0.5, 0.0, 0.1894], ["N", 0.6667, 0.3333, 0.1894], ["N", 0.8333, 0.6667, 0.1894], ["N", 0.8333, 0.1667, 0.1894], ["Ga", 0.0, 0.5, 0.2334], ["Ga", 0.1667, 0.8333, 0.2334], ["Ga", 0.0, 0.0, 0.2334], ["Ga", 0.1667, 0.3333, 0.2334], ["Ga", 0.3333, 0.6667, 0.2334], ["Ga", 0.3333, 0.1667, 0.2334], ["Ga", 0.5, 0.5, 0.2334], ["Ga", 0.6667, 0.8333, 0.2334], ["Ga", 0.5, 0.0, 0.2334], ["Ga", 0.6667, 0.3333, 0.2334], ["Ga", 0.8333, 0.6667, 0.2334], ["Ga", 0.8333, 0.1667, 0.2334], ["N", 0.1667, 0.6667, 0.2478], ["N", 0.3333, 1.0, 0.2478], ["N", 0.1667, 0.1667, 0.2478], ["N", 0.3333, 0.5, 0.2478], ["N", 0.5, 0.8333, 0.2478], ["N", 0.5, 0.3333, 0.2478], ["N", 0.6667, 0.6667, 0.2478], ["N", 0.8333, 1.0, 0.2478], ["N", 0.6667, 0.1667, 0.2478], ["N", 0.8333, 0.5, 0.2478], ["N", 0.0, 0.8333, 0.2478], ["N", 1.0, 0.3333, 0.2478], ["H", 0.3333, 1.0, 0.2707], ["H", 0.1667, 0.1667, 0.2707], ["H", 0.3333, 0.5, 0.2707], ["H", 0.5, 0.8333, 0.2707], ["H", 0.6667, 0.6667, 0.2707], ["H", 0.6667, 0.1667, 0.2707], ["H", 0.8333, 0.5, 0.2707], ["H", 0.0, 0.8333, 0.2707], ["H", 1.0, 0.3333, 0.2707], ["O", 0.767, 0.0007, 0.8223], ["Hf", 0.1814, 0.9967, 0.93], ["Sc", 0.9806, 0.1579, 0.9314], ["O", 0.5074, 0.0125, 0.6706], ["Sc", 0.6622, 0.4522, 0.927], ["O", 0.0245, 0.5136, 0.959], ["O", 0.1554, 0.1598, 0.9091], ["Hf", 0.3568, 0.5671, 0.8128], ["O", 0.6983, 0.8476, 0.6723], ["O", 0.9179, 0.8478, 0.8451], ["O", 0.1622, 0.4816, 0.7309], ["O", 0.504, 0.1564, 0.7294], ["Hf", 0.0932, 0.5953, 0.8282], ["O", 0.6689, 0.8133, 0.9591], ["Sc", 0.6664, 0.9527, 0.8736], ["N", 0.792, 0.2906, 0.799], ["O", 0.2879, 0.6653, 0.8439], ["Hf", 0.899, 0.6849, 0.8689], ["O", 0.0383, 0.3956, 0.8487], ["O", 0.981, 0.4945, 0.6742], ["O", 0.0997, 0.6999, 0.7898], ["O", 0.9873, 0.9868, 0.9554], ["Hf", 0.2053, 0.6606, 0.7596], ["Sc", 0.5559, 0.5752, 0.8698], ["O", 0.8141, 0.9797, 0.9072], ["N", 0.6651, 0.2466, 0.9012], ["Sc", 0.1867, 0.1751, 0.6922], ["Hf", 0.9359, 0.2203, 0.8241], ["O", 0.6868, 0.3419, 0.6749], ["O", 0.3755, 0.4357, 0.8449], ["O", 0.9881, 0.3266, 0.9098], ["Hf", 0.8146, 0.8197, 0.9307], ["O", 0.1667, 0.0024, 0.7217], ["O", 0.4929, 0.9985, 0.8553], ["O", 0.9741, 0.2059, 0.7788], ["N", 0.3473, 0.4197, 0.7826], ["Sc", 0.0319, 0.8481, 0.6949], ["O", 0.6359, 0.7756, 0.8563], ["O", 0.4786, 0.3447, 0.8994], ["O", 0.9956, 0.1873, 0.7217], ["O", 0.17, 0.8318, 0.6697], ["Hf", 0.0201, 0.6687, 0.9362], ["N", 0.1574, 0.8433, 0.958], ["O", 0.9963, 0.692, 0.7286], ["O", 0.9653, 0.9068, 0.7895], ["O", 0.7034, 0.6495, 0.9041], ["O", 0.2803, 0.2825, 0.731], ["Hf", 0.0135, 0.3494, 0.6946], ["Hf", 0.6318, 0.1639, 0.6994], ["N", 0.1741, 0.3507, 0.6735], ["Hf", 0.1667, 0.3344, 0.7588], ["O", 0.6101, 0.0253, 0.7792], ["Hf", 0.8664, 0.3578, 0.8821], ["Sc", 0.6694, 0.6735, 0.6971], ["O", 0.866, 0.531, 0.9036], ["O", 0.3201, 0.997, 0.8996], ["O", 0.992, 0.819, 0.9081], ["Sc", 0.6753, 0.1741, 0.9427], ["Sc", 0.3127, 0.8155, 0.8772], ["O", 0.6791, 0.3375, 0.9607], ["Hf", 0.7935, 0.1834, 0.7592], ["Hf", 0.5696, 0.5568, 0.7662], ["N", 0.3409, 0.6793, 0.6736], ["Sc", 0.3506, 0.5298, 0.6953], ["O", 0.5142, 0.4666, 0.9566], ["Hf", 0.7581, 0.8167, 0.8157], ["Hf", 0.8922, 0.7614, 0.7571], ["O", 0.5057, 0.6358, 0.7293], ["Hf", 0.8352, 0.0079, 0.6992], ["Sc", 0.221, 0.2773, 0.8704], ["O", 0.7859, 0.6163, 0.7892], ["O", 0.2993, 0.158, 0.852], ["Sc", 0.6234, 0.1058, 0.8198], ["O", 0.3127, 0.1572, 0.9574], ["O", 0.8613, 0.8534, 0.7194], ["O", 0.5658, 0.2601, 0.8349], ["O", 0.56, 0.3757, 0.7839], ["O", 0.2948, 0.4476, 0.9033], ["O", 0.8923, 0.5096, 0.8454], ["Sc", 0.8358, 0.5116, 0.7025], ["O", 0.7842, 0.1763, 0.8568], ["O", 0.8261, 0.3253, 0.7251], ["Sc", 0.3404, 0.3355, 0.9342], ["O", 0.7012, 0.5575, 0.8483], ["O", 0.1657, 0.6574, 0.9076], ["O", 0.0758, 0.1629, 0.8365], ["O", 0.8378, 0.6646, 0.674], ["O", 0.7127, 0.5705, 0.7313], ["Sc", 0.3927, 0.2882, 0.8128], ["Sc", 0.4949, 0.8161, 0.9427], ["N", 0.6909, 0.0269, 0.7244], ["O", 0.8447, 0.1761, 0.6723], ["O", 0.5181, 0.9964, 0.9597], ["O", 0.3351, 0.1759, 0.6709], ["O", 0.0067, 0.0086, 0.6718], ["O", 0.3473, 0.8163, 0.7338], ["O", 0.838, 0.6601, 0.957], ["O", 0.489, 0.8355, 0.899], ["O", 0.1524, 0.4932, 0.7924], ["O", 0.3873, 0.7195, 0.7815], ["Hf", 0.1849, 0.5057, 0.9306], ["O", 0.1591, 0.325, 0.9571], ["Sc", 0.5491, 0.8527, 0.7523], ["Sc", 0.3272, 0.1325, 0.7461], ["Sc", 0.3386, 0.8428, 0.6896], ["O", 0.5623, 0.6369, 0.8085], ["O", 0.8372, 0.1607, 0.9596], ["O", 0.2669, 0.1112, 0.7905], ["Sc", 0.1071, 0.0029, 0.8228], ["Hf", 0.7259, 0.4314, 0.8123], ["N", 0.3352, 0.6405, 0.9579], ["Hf", 0.4756, 0.1688, 0.877], ["O", 0.5119, 0.5304, 0.6723], ["O", 0.1068, 0.7563, 0.8546], ["O", 0.7051, 0.7883, 0.7684]]}, "structure_after_r2scan": {"lattice_angstrom": [[9.567, 5.524, 0.0], [-9.567, 5.524, 0.0], [0.0, 0.0, 44.512]], "sites_fractional": [["Ga", 0.0001, 0.506, 0.6314], ["Ga", 0.1673, 0.8356, 0.6284], ["Ga", 0.0016, 0.0051, 0.6294], ["Ga", 0.1701, 0.3399, 0.631], ["Ga", 0.334, 0.6697, 0.6317], ["Ga", 0.3351, 0.1701, 0.6306], ["Ga", 0.4997, 0.5035, 0.6308], ["Ga", 0.6671, 0.8367, 0.6305], ["Ga", 0.5015, 0.0035, 0.6284], ["Ga", 0.6677, 0.3385, 0.6323], ["Ga", 0.8326, 0.6685, 0.631], ["Ga", 0.835, 0.1716, 0.6293], ["N", 0.1656, 0.6675, 0.6157], ["N", 0.3343, 0.003, 0.6152], ["N", 0.1673, 0.1712, 0.6157], ["N", 0.3353, 0.5043, 0.6156], ["N", 0.5023, 0.8368, 0.6158], ["N", 0.5033, 0.3383, 0.6167], ["N", 0.6683, 0.6703, 0.6164], ["N", 0.834, 0.0042, 0.616], ["N", 0.6687, 0.1728, 0.6163], ["N", 0.8332, 0.5032, 0.6167], ["N", 0.9984, 0.8356, 0.6163], ["N", 0.001, 0.3392, 0.6164], ["Ga", 0.1666, 0.666, 0.5722], ["Ga", 0.3335, 0.0008, 0.5717], ["Ga", 0.1671, 0.1678, 0.5722], ["Ga", 0.3336, 0.5006, 0.5723], ["Ga", 0.5001, 0.8331, 0.5721], ["Ga", 0.5008, 0.3343, 0.5727], ["Ga", 0.6668, 0.6669, 0.5724], ["Ga", 0.8332, 0.0003, 0.572], ["Ga", 0.6671, 0.1681, 0.5721], ["Ga", 0.8334, 0.5002, 0.5726], ["Ga", 0.9993, 0.8333, 0.5721], ["Ga", 0.0009, 0.3347, 0.5724], ["N", 0.0, 0.5, 0.5576], ["N", 0.1667, 0.8333, 0.5576], ["N", 0.0, 0.0, 0.5576], ["N", 0.1667, 0.3333, 0.5576], ["N", 0.3333, 0.6667, 0.5576], ["N", 0.3333, 0.1667, 0.5576], ["N", 0.5, 0.5, 0.5576], ["N", 0.6667, 0.8333, 0.5576], ["N", 0.5, 0.0, 0.5576], ["N", 0.6667, 0.3333, 0.5576], ["N", 0.8333, 0.6667, 0.5576], ["N", 0.8333, 0.1667, 0.5576], ["Ga", 0.0, 0.5, 0.5136], ["Ga", 0.1667, 0.8333, 0.5136], ["Ga", 0.0, 0.0, 0.5136], ["Ga", 0.1667, 0.3333, 0.5136], ["Ga", 0.3333, 0.6667, 0.5136], ["Ga", 0.3333, 0.1667, 0.5136], ["Ga", 0.5, 0.5, 0.5136], ["Ga", 0.6667, 0.8333, 0.5136], ["Ga", 0.5, 0.0, 0.5136], ["Ga", 0.6667, 0.3333, 0.5136], ["Ga", 0.8333, 0.6667, 0.5136], ["Ga", 0.8333, 0.1667, 0.5136], ["N", 0.1667, 0.6667, 0.4993], ["N", 0.3333, 1.0, 0.4993], ["N", 0.1667, 0.1667, 0.4993], ["N", 0.3333, 0.5, 0.4993], ["N", 0.5, 0.8333, 0.4993], ["N", 0.5, 0.3333, 0.4993], ["N", 0.6667, 0.6667, 0.4993], ["N", 0.8333, 1.0, 0.4993], ["N", 0.6667, 0.1667, 0.4993], ["N", 0.8333, 0.5, 0.4993], ["N", 0.0, 0.8333, 0.4993], ["N", 1.0, 0.3333, 0.4993], ["Ga", 0.1667, 0.6667, 0.4553], ["Ga", 0.3333, 1.0, 0.4553], ["Ga", 0.1667, 0.1667, 0.4553], ["Ga", 0.3333, 0.5, 0.4553], ["Ga", 0.5, 0.8333, 0.4553], ["Ga", 0.5, 0.3333, 0.4553], ["Ga", 0.6667, 0.6667, 0.4553], ["Ga", 0.8333, 1.0, 0.4553], ["Ga", 0.6667, 0.1667, 0.4553], ["Ga", 0.8333, 0.5, 0.4553], ["Ga", 0.0, 0.8333, 0.4553], ["Ga", 1.0, 0.3333, 0.4553], ["N", 0.0, 0.5, 0.4409], ["N", 0.1667, 0.8333, 0.4409], ["N", 0.0, 0.0, 0.4409], ["N", 0.1667, 0.3333, 0.4409], ["N", 0.3333, 0.6667, 0.4409], ["N", 0.3333, 0.1667, 0.4409], ["N", 0.5, 0.5, 0.4409], ["N", 0.6667, 0.8333, 0.4409], ["N", 0.5, 0.0, 0.4409], ["N", 0.6667, 0.3333, 0.4409], ["N", 0.8333, 0.6667, 0.4409], ["N", 0.8333, 0.1667, 0.4409], ["Ga", 0.0, 0.5, 0.3969], ["Ga", 0.1667, 0.8333, 0.3969], ["Ga", 0.0, 0.0, 0.3969], ["Ga", 0.1667, 0.3333, 0.3969], ["Ga", 0.3333, 0.6667, 0.3969], ["Ga", 0.3333, 0.1667, 0.3969], ["Ga", 0.5, 0.5, 0.3969], ["Ga", 0.6667, 0.8333, 0.3969], ["Ga", 0.5, 0.0, 0.3969], ["Ga", 0.6667, 0.3333, 0.3969], ["Ga", 0.8333, 0.6667, 0.3969], ["Ga", 0.8333, 0.1667, 0.3969], ["N", 0.1667, 0.6667, 0.3826], ["N", 0.3333, 1.0, 0.3826], ["N", 0.1667, 0.1667, 0.3826], ["N", 0.3333, 0.5, 0.3826], ["N", 0.5, 0.8333, 0.3826], ["N", 0.5, 0.3333, 0.3826], ["N", 0.6667, 0.6667, 0.3826], ["N", 0.8333, 1.0, 0.3826], ["N", 0.6667, 0.1667, 0.3826], ["N", 0.8333, 0.5, 0.3826], ["N", 0.0, 0.8333, 0.3826], ["N", 1.0, 0.3333, 0.3826], ["H", 0.3333, 1.0, 0.3597], ["H", 0.1667, 0.1667, 0.3597], ["H", 0.3333, 0.5, 0.3597], ["H", 0.5, 0.8333, 0.3597], ["H", 0.6667, 0.6667, 0.3597], ["H", 0.6667, 0.1667, 0.3597], ["H", 0.8333, 0.5, 0.3597], ["H", 0.0, 0.8333, 0.3597], ["H", 1.0, 0.3333, 0.3597], ["Ga", 0.0022, 0.4987, 0.0008], ["Ga", 0.167, 0.8314, 0.9991], ["Ga", 0.9974, 0.9941, 0.9988], ["Ga", 0.1647, 0.33, 0.9995], ["Ga", 0.3293, 0.6577, 0.9991], ["Ga", 0.3313, 0.1623, 0.999], ["Ga", 0.5006, 0.4942, 0.9975], ["Ga", 0.6659, 0.8274, 0.0012], ["Ga", 0.4987, 0.9967, 0.0013], ["Ga", 0.6668, 0.3336, 0.0021], ["Ga", 0.8329, 0.6633, 0.9998], ["Ga", 0.8337, 0.1632, 0.0013], ["N", 0.1677, 0.6657, 0.0148], ["N", 0.3332, 0.9986, 0.0142], ["N", 0.1631, 0.1618, 0.0133], ["N", 0.3341, 0.4927, 0.0139], ["N", 0.4986, 0.8283, 0.0141], ["N", 0.4969, 0.3281, 0.0143], ["N", 0.6648, 0.6597, 0.0139], ["N", 0.8328, 0.9953, 0.0143], ["N", 0.667, 0.1648, 0.0148], ["N", 0.8355, 0.4996, 0.0147], ["N", 0.9978, 0.8306, 0.0143], ["N", 0.0002, 0.3313, 0.0145], ["Ga", 0.1673, 0.6672, 0.0582], ["Ga", 0.333, 1.0, 0.0581], ["Ga", 0.1661, 0.166, 0.0577], ["Ga", 0.3339, 0.499, 0.0577], ["Ga", 0.4994, 0.8322, 0.0581], ["Ga", 0.4988, 0.3328, 0.0581], ["Ga", 0.6661, 0.6649, 0.058], ["Ga", 0.8338, 0.9992, 0.0583], ["Ga", 0.6667, 0.1664, 0.0586], ["Ga", 0.8343, 0.5007, 0.0585], ["Ga", 0.9998, 0.8332, 0.058], ["Ga", 0.0007, 0.3336, 0.0584], ["N", 0.0, 0.5, 0.0727], ["N", 0.1667, 0.8333, 0.0727], ["N", 0.0, 0.0, 0.0727], ["N", 0.1667, 0.3333, 0.0727], ["N", 0.3333, 0.6667, 0.0727], ["N", 0.3333, 0.1667, 0.0727], ["N", 0.5, 0.5, 0.0727], ["N", 0.6667, 0.8333, 0.0727], ["N", 0.5, 0.0, 0.0727], ["N", 0.6667, 0.3333, 0.0727], ["N", 0.8333, 0.6667, 0.0727], ["N", 0.8333, 0.1667, 0.0727], ["Ga", 0.0, 0.5, 0.1167], ["Ga", 0.1667, 0.8333, 0.1167], ["Ga", 0.0, 0.0, 0.1167], ["Ga", 0.1667, 0.3333, 0.1167], ["Ga", 0.3333, 0.6667, 0.1167], ["Ga", 0.3333, 0.1667, 0.1167], ["Ga", 0.5, 0.5, 0.1167], ["Ga", 0.6667, 0.8333, 0.1167], ["Ga", 0.5, 0.0, 0.1167], ["Ga", 0.6667, 0.3333, 0.1167], ["Ga", 0.8333, 0.6667, 0.1167], ["Ga", 0.8333, 0.1667, 0.1167], ["N", 0.1667, 0.6667, 0.1311], ["N", 0.3333, 1.0, 0.1311], ["N", 0.1667, 0.1667, 0.1311], ["N", 0.3333, 0.5, 0.1311], ["N", 0.5, 0.8333, 0.1311], ["N", 0.5, 0.3333, 0.1311], ["N", 0.6667, 0.6667, 0.1311], ["N", 0.8333, 1.0, 0.1311], ["N", 0.6667, 0.1667, 0.1311], ["N", 0.8333, 0.5, 0.1311], ["N", 0.0, 0.8333, 0.1311], ["N", 1.0, 0.3333, 0.1311], ["Ga", 0.1667, 0.6667, 0.175], ["Ga", 0.3333, 1.0, 0.175], ["Ga", 0.1667, 0.1667, 0.175], ["Ga", 0.3333, 0.5, 0.175], ["Ga", 0.5, 0.8333, 0.175], ["Ga", 0.5, 0.3333, 0.175], ["Ga", 0.6667, 0.6667, 0.175], ["Ga", 0.8333, 1.0, 0.175], ["Ga", 0.6667, 0.1667, 0.175], ["Ga", 0.8333, 0.5, 0.175], ["Ga", 0.0, 0.8333, 0.175], ["Ga", 1.0, 0.3333, 0.175], ["N", 0.0, 0.5, 0.1894], ["N", 0.1667, 0.8333, 0.1894], ["N", 0.0, 0.0, 0.1894], ["N", 0.1667, 0.3333, 0.1894], ["N", 0.3333, 0.6667, 0.1894], ["N", 0.3333, 0.1667, 0.1894], ["N", 0.5, 0.5, 0.1894], ["N", 0.6667, 0.8333, 0.1894], ["N", 0.5, 0.0, 0.1894], ["N", 0.6667, 0.3333, 0.1894], ["N", 0.8333, 0.6667, 0.1894], ["N", 0.8333, 0.1667, 0.1894], ["Ga", 0.0, 0.5, 0.2334], ["Ga", 0.1667, 0.8333, 0.2334], ["Ga", 0.0, 0.0, 0.2334], ["Ga", 0.1667, 0.3333, 0.2334], ["Ga", 0.3333, 0.6667, 0.2334], ["Ga", 0.3333, 0.1667, 0.2334], ["Ga", 0.5, 0.5, 0.2334], ["Ga", 0.6667, 0.8333, 0.2334], ["Ga", 0.5, 0.0, 0.2334], ["Ga", 0.6667, 0.3333, 0.2334], ["Ga", 0.8333, 0.6667, 0.2334], ["Ga", 0.8333, 0.1667, 0.2334], ["N", 0.1667, 0.6667, 0.2478], ["N", 0.3333, 1.0, 0.2478], ["N", 0.1667, 0.1667, 0.2478], ["N", 0.3333, 0.5, 0.2478], ["N", 0.5, 0.8333, 0.2478], ["N", 0.5, 0.3333, 0.2478], ["N", 0.6667, 0.6667, 0.2478], ["N", 0.8333, 1.0, 0.2478], ["N", 0.6667, 0.1667, 0.2478], ["N", 0.8333, 0.5, 0.2478], ["N", 0.0, 0.8333, 0.2478], ["N", 1.0, 0.3333, 0.2478], ["H", 0.3333, 1.0, 0.2707], ["H", 0.1667, 0.1667, 0.2707], ["H", 0.3333, 0.5, 0.2707], ["H", 0.5, 0.8333, 0.2707], ["H", 0.6667, 0.6667, 0.2707], ["H", 0.6667, 0.1667, 0.2707], ["H", 0.8333, 0.5, 0.2707], ["H", 0.0, 0.8333, 0.2707], ["H", 1.0, 0.3333, 0.2707], ["O", 0.7505, 0.9921, 0.8236], ["Hf", 0.1734, 0.996, 0.93], ["Sc", 0.9724, 0.1555, 0.9312], ["O", 0.5026, 0.0121, 0.6704], ["Sc", 0.6555, 0.446, 0.9263], ["O", 0.0186, 0.5135, 0.959], ["O", 0.1479, 0.1595, 0.9091], ["Hf", 0.3471, 0.5639, 0.8131], ["O", 0.6944, 0.8479, 0.6721], ["O", 0.903, 0.8424, 0.8456], ["O", 0.1551, 0.4782, 0.7308], ["O", 0.495, 0.1497, 0.729], ["Hf", 0.0836, 0.5938, 0.8278], ["O", 0.6631, 0.8109, 0.9591], ["Sc", 0.6571, 0.9447, 0.873], ["N", 0.7803, 0.2858, 0.7997], ["O", 0.2772, 0.6638, 0.8437], ["Hf", 0.8874, 0.681, 0.8691], ["O", 0.0278, 0.3907, 0.8484], ["O", 0.9757, 0.4929, 0.6741], ["O", 0.0941, 0.6997, 0.7897], ["O", 0.9807, 0.9857, 0.9554], ["Hf", 0.1982, 0.6569, 0.7598], ["Sc", 0.5418, 0.5629, 0.8711], ["O", 0.8046, 0.9754, 0.9071], ["N", 0.6552, 0.2505, 0.9013], ["Sc", 0.1811, 0.1735, 0.6927], ["Hf", 0.9223, 0.2139, 0.8246], ["O", 0.681, 0.3407, 0.6746], ["O", 0.3634, 0.4299, 0.8447], ["O", 0.9758, 0.3224, 0.9097], ["Hf", 0.8082, 0.8167, 0.9306], ["O", 0.1609, 0.9997, 0.7218], ["O", 0.4791, 0.9967, 0.8554], ["O", 0.9608, 0.2032, 0.7791], ["N", 0.3356, 0.4161, 0.7827], ["Sc", 0.0242, 0.8455, 0.6953], ["O", 0.6185, 0.7633, 0.8565], ["O", 0.4712, 0.3482, 0.8985], ["O", 0.9913, 0.1856, 0.7215], ["O", 0.1642, 0.8322, 0.6699], ["Hf", 0.0137, 0.6678, 0.936], ["N", 0.1525, 0.8427, 0.9577], ["O", 0.9856, 0.6895, 0.7285], ["O", 0.9522, 0.9002, 0.7902], ["O", 0.6983, 0.6473, 0.9038], ["O", 0.2723, 0.2774, 0.7318], ["Hf", 0.0074, 0.3484, 0.6948], ["Hf", 0.626, 0.1626, 0.6993], ["N", 0.1676, 0.349, 0.6736], ["Hf", 0.1549, 0.3289, 0.7589], ["O", 0.6007, 0.0218, 0.7794], ["Hf", 0.8573, 0.3563, 0.8815], ["Sc", 0.6625, 0.673, 0.697], ["O", 0.8599, 0.5294, 0.9036], ["O", 0.3103, 0.9962, 0.8995], ["O", 0.9856, 0.8182, 0.9082], ["Sc", 0.672, 0.1743, 0.9422], ["Sc", 0.3029, 0.8148, 0.8768], ["O", 0.6753, 0.3358, 0.9608], ["Hf", 0.7814, 0.1818, 0.7596], ["Hf", 0.5575, 0.5507, 0.7658], ["N", 0.3361, 0.682, 0.6733], ["Sc", 0.3441, 0.5316, 0.6949], ["O", 0.5075, 0.4642, 0.9563], ["Hf", 0.7433, 0.8075, 0.8161], ["Hf", 0.88, 0.757, 0.7574], ["O", 0.497, 0.6321, 0.7289], ["Hf", 0.8297, 0.0069, 0.6994], ["Sc", 0.207, 0.2733, 0.8698], ["O", 0.7735, 0.6114, 0.7894], ["O", 0.2869, 0.1547, 0.8521], ["Sc", 0.6109, 0.1004, 0.8202], ["O", 0.3062, 0.1574, 0.9571], ["O", 0.8531, 0.8515, 0.7194], ["O", 0.5526, 0.2559, 0.8347], ["O", 0.5477, 0.3692, 0.7834], ["O", 0.286, 0.4467, 0.9028], ["O", 0.8823, 0.5068, 0.8451], ["Sc", 0.8279, 0.5098, 0.7026], ["O", 0.7713, 0.1721, 0.8573], ["O", 0.8179, 0.3244, 0.7251], ["Sc", 0.3333, 0.3355, 0.9338], ["O", 0.6888, 0.5522, 0.8483], ["O", 0.1569, 0.655, 0.9072], ["O", 0.0618, 0.1556, 0.8366], ["O", 0.8312, 0.6633, 0.6739], ["O", 0.7043, 0.5684, 0.7311], ["Sc", 0.3798, 0.2834, 0.8125], ["Sc", 0.4903, 0.8161, 0.9423], ["N", 0.6834, 0.025, 0.7243], ["O", 0.8394, 0.1749, 0.6723], ["O", 0.516, 0.9971, 0.9596], ["O", 0.3284, 0.1747, 0.6708], ["O", 0.0019, 0.0071, 0.6719], ["O", 0.3395, 0.8117, 0.7338], ["O", 0.8329, 0.6597, 0.9572], ["O", 0.4801, 0.8358, 0.8989], ["O", 0.1422, 0.4903, 0.7922], ["O", 0.3793, 0.7156, 0.7815], ["Hf", 0.178, 0.5054, 0.9302], ["O", 0.153, 0.3254, 0.9569], ["Sc", 0.5407, 0.8502, 0.7524], ["Sc", 0.3193, 0.1289, 0.7466], ["Sc", 0.3332, 0.845, 0.6901], ["O", 0.5501, 0.6294, 0.8079], ["O", 0.8318, 0.1583, 0.9599], ["O", 0.2524, 0.1057, 0.7907], ["Sc", 0.0941, 0.9957, 0.8235], ["Hf", 0.7123, 0.4264, 0.8124], ["N", 0.3296, 0.6404, 0.9575], ["Hf", 0.4642, 0.1665, 0.8765], ["O", 0.5051, 0.5309, 0.672], ["O", 0.0956, 0.7555, 0.8542], ["O", 0.6942, 0.7834, 0.7683]]}, "definitions": "The barrier for holes is the channel's valence edge less the insulator's, and that for electrons is the insulator's conduction edge less the channel's. By our own rule, the glass's valence edge passes over one filled level for every 20 anions, which in oxides usually puts it 0.2 to 0.7 eV under the highest, and with nitrogen can put it further. Its conduction edge passes over up to as many empty levels that are spread over fewer than ten atoms.", "run_times": ["r²SCAN and HSE06 on the channel's crystal (4 atoms): 11 s on 16 vCPUs (Intel Xeon).", "melt, quench and vibrations of the glass with PET-MAD, 6 runs (101 atoms): 1,598 to 2,360 s each on 4 vCPUs (AMD EPYC).", "r²SCAN relaxation of the glass in the DFT code, 6 runs (101 atoms): 128 to 354 s each on 16 vCPUs (AMD EPYC, Intel Xeon).", "levels of the glass in the DFT code, once with HSE06 and twice with dielectric-dependent PBE0, 6 runs (101 atoms): 364 to 923 s each on 16 vCPUs (AMD EPYC, Intel Xeon).", "melt and quench of the insulator on the channel with PET-MAD, 10 runs (283 atoms): 677 to 1,950 s each on 16 vCPUs (AMD EPYC, Intel Xeon).", "r²SCAN relaxation of the stack in the DFT code, 10 runs (373 atoms): 375 to 1,369 s each on 16 vCPUs (AMD EPYC, Intel Xeon)."]}